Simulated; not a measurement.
{"material": "ZrIr₂ on GaN(0001)", "family": "contacts to nitride semiconductors", "design": {"semiconductor": "GaN", "face": "(0001)", "contact": "ZrIr2"}, "name": "ZrIr₂ on GaN(0001)", "semiconductor": "GaN", "semiconductor_face": "(0001)", "contact": "ZrIr2", "contact_structure": "relaxed from COD 1522490", "contact_space_group": "Fd-3m", "spin": "none, so any magnetic order is left out", "terminating_element": null, "segregated_element": null, "method": "Periodic cells of alternating semiconductor and contact, each with two interfaces and its own orientation of the contact, which takes the strain. The learned potential PET-MAD chose each cell's endings and arrangement. Our DFT code then relaxed all but the semiconductor's middle in r²SCAN (PAW, 480 eV). A barrier joins r²SCAN's Fermi level to the bulk's HSE06 band edges through the electrostatic potential in that middle, with spin–orbit coupling in the valence edge. It is the named face's, and the interface energy is the mean of that face's and the opposite one's. The interface energy is against the bulk semiconductor and the strained contact, whose strain energy is the learned potential's, at the chemical potentials given, which are in the middle of any range that is left free, and against the pure element for any added atoms. That with no reservoir has each cell at the potentials that favour it least, of those that the two crystals allow. A relaxation has settled once its forces are under 0.12 eV/Å and the next step promises under 0.03 eV, or once they are under 0.35 eV/Å and two steps have gained under 0.03 eV.", "check_against_measurements": {"summary": "This method failed its comparison with measurements on such contacts. Against published electron barriers of 13 contacts on GaN and AlN, it was 1.16 eV off (root mean square), though studies of n-type and p-type layers differ by more than that among themselves. Within one study, the difference between two contacts was 1.00 eV off, which is worse than the 0.42 eV of predicting none. AlGaN₂, BN, most compounds and interface energies are unchecked. That comparison came before the search was made to favour stoichiometric faces, and a rerun of most of its cases was still worse than predicting none. The calculated gaps of GaN and AlN are 3.15 and 5.61 eV, against a measured 3.43 (Liu et al., MRS Proceedings) and 6.02 (Physical Review B 82, 075208, 2010). So these values are this method's, and aren't known to be a real contact's.", "properties": {}}, "notes": ["with one cell, the barrier is that of the arrangement found, and another search could give a different one", "on this polar face the barrier is rough, as the potential's slope in the semiconductor's middle is followed in a straight line to the face", "every interface is clean and at 0 K; the search lets the outer 3 to 4 Å of each crystal mix, which for a reactive metal can take up most or all of the contact, as that may be only 11 Å thick", "the search is short and can miss the lowest arrangement, and the barriers have no image lowering or band bending", "the k-mesh is shifted to leave out the zone's centre, so states at a band's very edge aren't sampled; a negative barrier means that the Fermi level lies in the band, and its size is rough", "VASP supplied the band edges' small steps from the k-mesh to the true extrema, and the spin–orbit shift", "in choosing the cells, any more or less N than a stoichiometric face has was priced at whichever end of the semiconductor's range of chemical potentials favours it least", "the search could add or remove outer atoms, so the element that meets the contact needn't be the one that usually ends this face"], "electron_barrier_eV": 1.02, "hole_barrier_eV": 2.14, "hse06_band_gap_eV": 3.15, "interface_energy_J_per_m2": 1.09, "interface_energy_with_no_reservoir_J_per_m2": 1.79, "values_are": "means over the cells", "cells_without_a_result": 0, "barrier_standard_error_eV": 0.27, "barrier_standard_error_is": "from the 0.27 eV by which such a contact's cells usually scatter", "chemical_potentials_against_the_elements_eV": {"Ga": -0.65, "N": -0.65, "Zr": -1.12, "Ir": -0.56}, "cells": [{"contact_face": "(111)", "contact_strains_percent": [5.8, 5.8], "area_angstrom2": 26.4, "formula": "Ga24Ir13N25Zr8", "electron_barrier_eV": 1.02, "hole_barrier_eV": 2.14, "interface_energy_J_per_m2": 1.09, "rough_electron_barrier_at_the_opposite_face_eV": 0.87, "k_mesh": [6, 6, 1], "largest_force_eV_per_angstrom": 0.102, "relaxation_settled": true, "thickest_mixed_layer_angstrom": 0.0, "contact_atoms": 21, "contact_atoms_over_3.6_angstrom_from_the_semiconductors": 12, "structure_from_the_learned_potential": {"lattice_angstrom": [[0.0, 5.523, 0.0], [-4.783, -2.761, 0.0], [-0.104, 1.896, 35.604]], "species": ["Ir", "Ir", "Ir", "Zr", "Ir", "Zr", "N", "N", "N", "Ga", "Ga", "Ga", "N", "N", "N", "Ga", "Ga", "Ga", "N", "N", "N", "Ga", "Ga", "Ga", "N", "N", "N", "Ga", "Ga", "Ga", "N", "N", "N", "Ga", "Ga", "Ga", "N", "N", "N", "Ga", "Ga", "Ga", "N", "N", "N", "Ga", "Ga", "Ga", "N", "Ga", "N", "Ga", "N", "Ga", "N", "Zr", "Ir", "Zr", "Ir", "Ir", "Ir", "Zr", "Ir", "Zr", "Ir", "Ir", "Ir", "Zr", "Ir", "Zr"], "cartesian_positions_angstrom": [[-2.635, -1.245, -15.006], [-2.939, 1.511, -14.859], [-0.31, 2.663, -14.503], [-0.479, 0.063, -13.114], [-3.078, -0.007, -12.667], [-2.136, 2.854, -12.615], [-4.765, 2.766, -10.878], [-3.186, 0.002, -10.621], [-1.6, 2.757, -10.588], [-4.779, -0.952, -10.077], [-1.558, -0.895, -10.046], [-3.237, 1.836, -10.006], [-4.775, -0.936, -8.121], [-1.575, -0.905, -8.105], [-3.205, 1.847, -8.084], [-1.584, 2.763, -7.478], [-3.188, -0.006, -7.462], [-0.001, 0.01, -7.427], [-3.187, -0.002, -5.517], [0.0, 0.002, -5.495], [-1.592, 2.762, -5.526], [0.0, 1.846, -4.862], [-1.595, -0.923, -4.864], [-3.182, 1.841, -4.866], [0.0, 1.841, -2.917], [-1.594, -0.92, -2.917], [-3.188, 1.841, -2.917], [-3.188, 0.0, -2.277], [0.0, 0.0, -2.277], [-1.594, 2.761, -2.277], [-3.188, 0.0, -0.32], [0.0, 0.0, -0.32], [-1.594, 2.761, -0.32], [0.0, 1.841, 0.32], [-1.594, -0.92, 0.32], [-3.188, 1.841, 0.32], [0.0, 1.841, 2.277], [-1.594, -0.92, 2.277], [-3.188, 1.841, 2.277], [-3.188, 0.0, 2.917], [0.0, 0.0, 2.917], [-1.594, 2.761, 2.917], [-3.208, -0.026, 4.872], [-0.009, 0.021, 4.87], [-1.565, 2.761, 4.904], [0.015, 1.823, 5.586], [-1.596, -0.894, 5.496], [-3.2, 1.83, 5.415], [-3.202, 1.821, 7.303], [-4.726, 2.553, 8.234], [-1.606, -0.87, 7.444], [-1.707, 2.812, 7.933], [-4.778, -0.962, 7.707], [-3.119, 0.113, 8.249], [-2.048, 2.89, 9.843], [-0.325, 1.827, 10.32], [-3.476, 1.414, 10.494], [-1.886, 4.471, 11.19], [-4.264, 3.163, 12.507], [-4.614, 0.447, 12.691], [-2.054, 1.55, 12.821], [-2.014, 4.555, 14.292], [-4.9, -1.182, 14.726], [-3.621, 1.75, 15.155], [-1.143, 3.323, 16.546], [-1.473, 0.61, 16.749], [-3.662, -1.025, 16.982], [-3.605, 1.904, 18.294], [-1.644, 4.499, 18.796], [-0.407, 1.879, 19.271]]}, "structure_relaxed_in_r2scan": {"lattice_angstrom": [[0.0, 5.523, 0.0], [-4.783, -2.761, 0.0], [-0.039, 1.862, 35.546]], "species": ["Ir", "Ir", "Ir", "Zr", "Ir", "Zr", "N", "N", "N", "Ga", "Ga", "Ga", "N", "N", "N", "Ga", "Ga", "Ga", "N", "N", "N", "Ga", "Ga", "Ga", "N", "N", "N", "Ga", "Ga", "Ga", "N", "N", "N", "Ga", "Ga", "Ga", "N", "N", "N", "Ga", "Ga", "Ga", "N", "N", "N", "Ga", "Ga", "Ga", "N", "Ga", "N", "Ga", "N", "Ga", "N", "Zr", "Ir", "Zr", "Ir", "Ir", "Ir", "Zr", "Ir", "Zr", "Ir", "Ir", "Ir", "Zr", "Ir", "Zr"], "cartesian_positions_angstrom": [[-2.73, -1.245, -15.009], [-2.991, 1.508, -14.857], [-0.312, 2.685, -14.484], [-0.486, 0.061, -13.079], [-3.003, 0.005, -12.662], [-2.146, 2.864, -12.66], [-4.76, 2.767, -10.878], [-3.18, 0.0, -10.607], [-1.605, 2.758, -10.614], [-4.781, -0.946, -10.084], [-1.559, -0.898, -10.056], [-3.224, 1.835, -10.019], [-4.776, -0.939, -8.115], [-1.57, -0.914, -8.096], [-3.2, 1.846, -8.082], [-1.583, 2.76, -7.475], [-3.184, -0.01, -7.47], [0.002, 0.005, -7.43], [-3.186, -0.003, -5.515], [0.003, 0.001, -5.491], [-1.59, 2.759, -5.518], [0.002, 1.844, -4.866], [-1.594, -0.924, -4.868], [-3.182, 1.838, -4.869], [0.0, 1.841, -2.917], [-1.594, -0.92, -2.917], [-3.188, 1.841, -2.917], [-3.188, 0.0, -2.277], [0.0, 0.0, -2.277], [-1.594, 2.761, -2.277], [-3.188, 0.0, -0.32], [0.0, 0.0, -0.32], [-1.594, 2.761, -0.32], [0.0, 1.841, 0.32], [-1.594, -0.92, 0.32], [-3.188, 1.841, 0.32], [0.0, 1.841, 2.277], [-1.594, -0.92, 2.277], [-3.188, 1.841, 2.277], [-3.188, 0.0, 2.917], [0.0, 0.0, 2.917], [-1.594, 2.761, 2.917], [-3.21, -0.02, 4.867], [-0.009, 0.025, 4.864], [-1.568, 2.762, 4.892], [0.012, 1.827, 5.594], [-1.597, -0.893, 5.497], [-3.202, 1.834, 5.432], [-3.207, 1.832, 7.321], [-4.746, 2.564, 8.244], [-1.61, -0.871, 7.432], [-1.71, 2.82, 7.95], [-4.785, -0.95, 7.697], [-3.119, 0.118, 8.256], [-2.004, 2.898, 9.867], [-0.269, 1.861, 10.29], [-3.469, 1.415, 10.522], [-1.826, 4.501, 11.174], [-4.254, 3.192, 12.496], [-4.629, 0.432, 12.721], [-2.048, 1.544, 12.849], [-2.044, 4.546, 14.281], [-4.902, -1.248, 14.749], [-3.676, 1.761, 15.11], [-1.164, 3.285, 16.549], [-1.514, 0.595, 16.753], [-3.677, -1.023, 16.984], [-3.638, 1.87, 18.248], [-1.614, 4.467, 18.779], [-0.419, 1.864, 19.257]]}}], "notes_on_the_results": {"notes": ["the search could add or remove atoms at the chemical potentials given, as if from a reservoir, and the interface energy includes what that gained; had the two crystals been their only source, with pure elements left over, the same cells would give 1.79 J/m², or less if those elements reacted in turn"]}, "run_times": ["structure search with the learned potential PET-MAD, 2 runs (70 to 185 atoms): 528 to 906 s each on 16 vCPUs (AMD EPYC).", "r²SCAN relaxation in our DFT code (70 atoms): 94 s on 16 vCPUs (AMD EPYC).", "r²SCAN single point in our DFT code (70 atoms): 182 s on 16 vCPUs (AMD EPYC)."]}